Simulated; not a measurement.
{"formula": "NiSO4·H2O", "space_group": "C2/c", "property": "the elastic constants, and the bulk, shear and Young's moduli", "method": {"name": "small strains, starting from the crystal as relaxed in revPBE", "program": "our DFT code", "run_in": "revPBE", "as_run": ["Our DFT code strained the relaxed crystal, in revPBE."], "by_quantity": ["bulk modulus: revPBE, Hill's mean"], "in_general": "The cell is strained slightly along each independent direction, its atoms are relaxed, and the elastic constants are read from the stresses, in the ground state's own method and magnetic order. The moduli are Hill's means for a dense polycrystal at 0 K. They say how a perfect crystal gives at first, and nothing of when it yields or breaks. Our DFT code, VASP or ABINIT gives the forces and stresses, and our own scripts fit the constants to them. Outside our DFT code they also relax the atoms, and they correct VASP's stress for its cutoff."}, "notes": ["Our DFT code strained the relaxed crystal, in revPBE."], "values": {"bulk_modulus_in_GPa": 53, "shear_modulus_in_GPa": 31, "Young's_modulus_in_GPa": 77}, "structure": {"cell": {"a": 6.85, "b": 7.932, "c": 7.618, "beta": 115.5}, "sites": [["Ni", "4c", 0.25, 0.25, 0], ["H", "8f", 0.0891, 0.05, 0.707], ["S", "4e", 0, 0.417, 0.25], ["O", "4e", 0, 0.8759, 0.25], ["O", "8f", 0.02, 0.3095, 0.0983], ["O", "8f", 0.1998, 0.4729, 0.8399]], "relaxed_in": "revPBE", "starting_structure": "a measured one from the Crystallography Open Database"}, "notes_on_the_results": {"notes": ["Elastic constants in GPa (atoms relaxed under strains of about 1%, x along a and y in the plane of a and b): C₁₁ = 123, C₁₂ = 53.5, C₁₃ = 27.2, C₂₂ = 83.5, C₂₃ = 27.7, C₃₃ = 80.5, C₄₄ = 29.6, C₅₅ = 36.7, C₆₆ = 32.4, C₁₅ = −19.3, C₂₅ = −7.8, C₃₅ = −9.4, C₄₆ = 0.5.", "A polycrystal, by Hill's mean: bulk modulus 52.6 GPa, shear modulus 30.6 GPa, Young's modulus 76.8 GPa, Poisson's ratio 0.26."]}, "run_times": {"this_calculation": ["Our DFT code, revPBE relaxation in a fixed cell for the elastic constants, 9 runs (36 atoms, 48 k-points, spin-polarised): from 15 s (4 steps) to 81 s (6 steps) on 16 vCPUs, summing to 6.1 min."]}}